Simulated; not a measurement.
{"formula": "AgTaO3", "space_group": "R3c", "property": "the gap and the moments in HISS, a hybrid with two range separations", "method": {"name": "a middle-range hybrid, starting from the crystal as relaxed in r²SCAN", "program": "dft", "run_in": "HISS", "in_general": "HISS has exact exchange only at middle range (Lucero et al., 2012). Spin–orbit coupling and zero-point motion are left out. Allowing for those, in our tests it usually beat HSE06 in main-group semiconductors above 1.5 eV (tetrahedral ones mostly within 0.3), copper and silver halides, and wide-gap ionic crystals, though there it stays too narrow. Narrower gaps were too wide, and transition-metal oxides' by up to 3 eV. The DFT code gives the levels and the moments, and our own scripts find the band edges among them.", "caveats": ["The authors of HISS fitted its three parameters partly to the band gaps of a small set of solids, and this crystal may have been among them."]}, "notes": ["The DFT code calculated the crystal as relaxed in r²SCAN, with no atom moved, in HISS, which has exact exchange only at middle range, on PBE: at most 36%, where two electrons are 0.8 Å apart, and none where they meet or are far apart."], "values": {"band_gap_by_HISS_in_eV": 4.18, "excess_of_the_least_direct_gap_over_the_band_gap_by_HISS_in_eV": 0.11}, "structure": {"cell": {"a": 5.522, "c": 13.766}, "sites": [["Ag", "6a", 0, 0, 0], ["Ta", "6a", 0, 0, 0.2511], ["O", "18b", -0.0006, 0.4417, 0.4982]], "relaxed_in": "r²SCAN", "starting_structure": "a measured one from the Crystallography Open Database"}, "notes_on_the_results": {"notes": ["Band gap (HISS): 4.18 eV, indirect, from a point near k = (0.53, 0, 0.11) to the zone-boundary point k = (0, 0.5, 1). The least direct gap is 4.29 eV, at the zone-boundary point k = (0, 0.5, 1). r²SCAN's own gap is 2.34 eV, and its least direct gap is 2.43 eV. Here k is in the reciprocal axes of the conventional cell."]}, "run_times": {"this_calculation": ["HISS single point with band energies (10 atoms, 4×4×4 k-mesh, bands at 2 k-points): 47 s on 16 vCPUs (AMD EPYC)."]}}